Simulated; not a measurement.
{"formula": "Ba2EuPoO6", "space_group": "C2/m", "property": "relaxed structure and formation energy", "method": {"name": "r²SCAN", "program": "our DFT code", "known_error": "On oxides and halides in our tests, it missed measured formation enthalpies by 0.07 eV per atom and volumes by 1% on average."}, "notes": ["DFT took every step of the relaxation. No distortion of lower symmetry was looked for, except any that an order of spins or orbitals brings, so the crystal may be unstable against one.", "The values with spin–orbit coupling rest on a further run, with no atom moved and the spins started along c. All the others leave it out. In our tests on six compounds, our DFT code and VASP differed by 0.01 eV per atom on average in the coupling's effect on the formation energy.", "The hull is built from a list of measured and predicted phases of these elements, in the same method. Most of those were relaxed by a learned potential and then loosely by DFT, which in a few left the potential's cell as it was.", "Without spin–orbit coupling, which lowers free atoms of Tl, Pb, Bi and Po, the cohesive energy is too high.", "The density takes Po's mass number as 209.", "The states at the Fermi level are averaged over about 0.1 eV.", "A label such as Ba1 counts that element's sites, in the structure's order.", "Nearly all the compounds of Po from which the hull is built are copies of like elements' compounds, so a missing competing phase is likelier than usual.", "r²SCAN can make the volume of a compound of divalent Eu 5% too small. It also binds trivalent Eu too weakly, by about 0.6 eV for each Eu atom beyond its usual error, in our test against measurement.", "Polonium has no stable isotope, so this crystal is radioactive.", "r²SCAN can choose the wrong magnetic order in a metal."], "caution": "Some of these results are doubtful; see the notes after them.", "structure": {"cell": {"a": 10.683, "b": 6.139, "c": 10.742, "beta": 109.06}, "sites": [["Ba", "4i", 0.1268, 0, 0.3776], ["Ba", "4i", 0.3724, 0, 0.1201], ["Eu", "4i", 0.2492, 0, 0.7499], ["Po", "2a", 0, 0, 0], ["Po", "2d", 0, 0.5, 0.5], ["O", "4i", 0.0835, 0, 0.842], ["O", "4i", 0.4155, 0, 0.6525], ["O", "8j", 0.1371, 0.258, 0.5991], ["O", "8j", 0.1406, 0.246, 0.1015]], "relaxed_in": "r²SCAN", "before_relaxation": {"source": "a guess, made by putting other elements into another crystal's structure, with its cell estimated from like compounds, by learned potentials and a fit to DFT's volumes", "space_group": "Fm-3m", "cell": {"a": 8.725}, "sites": [["Ba", "8c", 0.25, 0.25, 0.25], ["Eu", "4a", 0, 0, 0], ["Po", "4b", 0.5, 0.5, 0.5], ["O", "24e", 0.2734, 0, 0]]}}, "values": {"formation_energy_eV_per_atom": -2.429, "energy_above_hull_meV_per_atom": 0, "cohesive_energy_eV_per_atom": 4.98, "band_gap_eV": 0.0, "states_at_fermi_level_per_eV_per_atom": 0.19, "unenhanced_sommerfeld_coefficient_mJ_per_K2_per_mol_of_atoms": 0.44, "density_g_per_cm3": 7.3, "volume_Å3_per_atom": 16.65, "magnetic_order": "antiferromagnetic", "kind_of_order_is_decided_in_this_method": true, "net_moment_μB_per_formula_unit": 0.0, "formation_energy_with_spin_orbit_eV_per_atom": -2.363, "band_gap_with_spin_orbit_eV": 0.0, "states_at_fermi_level_with_spin_orbit_per_eV_per_atom": 0.2, "dimensions_of_bonding": 3, "is_polar": false, "nearest_neighbours_Å": {"Po–O": 2.11, "Eu–O": 2.27, "Ba–O": 2.67}, "neighbours": {"Ba1 and Ba2": "11 O at 2.67 to 3.39 Å [1 more O at 3.50 to 3.53 Å]", "Eu": "6 O at 2.27 to 2.34 Å [EuO₆ octahedron, angles 87 to 93°]", "Po1": "6 O at 2.16 Å [PoO₆ octahedron]", "Po2": "6 O at 2.11 Å [PoO₆ octahedron]", "O1 and O2": "1 Po at 2.11 to 2.16 Å, 1 Eu at 2.29 to 2.34 Å and 3 Ba (1 at 2.67 to 2.74 and 2 at 3.10 to 3.11 Å)", "O3 and O4": "1 Po at 2.11 to 2.16 Å, 1 Eu at 2.27 to 2.30 Å and 4 Ba (2 at 2.81 to 2.87 and 2 at 3.31 to 3.39 Å)"}, "shortest_distances_of_other_pairs_Å": {"Ba–Po": 3.75, "Ba–Eu": 3.76}, "lowest_mixture_of_other_formulas": [{"formula": "Ba3PoO6", "space_group": "P2_1/c", "share_of_atoms": 0.5, "formation_energy_eV_per_atom": -2.269, "structure_is_by_analogy": true}, {"formula": "Eu2O3", "space_group": "Ia-3", "share_of_atoms": 0.25, "formation_energy_eV_per_atom": -3.137}, {"formula": "BaPoO3", "space_group": "I4/mcm", "share_of_atoms": 0.25, "formation_energy_eV_per_atom": -1.952, "structure_is_by_analogy": true}], "energy_above_that_mixture_meV_per_atom": -22}, "notes_on_the_results": {"notes": ["The crystal's relaxation began in space group Fm-3m with 10 atoms in the primitive cell, and didn't keep that symmetry.", "Through its 11 O, each Ba shares faces with 4 Ba, 3 Eu and 3 Po, edges with 2 Ba, 1 Eu and 1 Po, and corners with 10 Ba. Through its 6 O, Eu shares faces with 6 Ba, edges with 2 Ba, and corners with 6 Po. Through its 6 O, each Po shares faces with 6 Ba, edges with 2 Ba, and corners with 6 Eu.", "The formation energy is relative to bcc Ba, distorted bcc Eu (antiferromagnetic in r²SCAN), simple cubic Po and O₂ molecules.", "Another structure of this formula, one built by analogy with a form of Ba₂SrTeO₆, in space group R-3, is level with the crystal, and has nearly the same volume.", "Its Eu has a moment of about 6 μB, which marks it as trivalent, or nearly so. The real trivalent ion has no moment in its ground state, since its orbital moment, which is left out here, cancels its spin. r²SCAN also puts its one empty majority-spin 4f level at or just above the Fermi level, which closes any real gap or makes it far too narrow.", "It has no gap, as the valence and conduction bands overlap, by at least 0.39 eV. r²SCAN puts europium's filled 4f states too high, which often closes a gap. In that functional the crystal's electrons nearly fill whole bands, so the real one may well be a semiconductor."]}, "run_times": {"relaxation_and_ground_state": ["Our DFT code, r²SCAN single point, 9 runs (10 atoms, spin-polarised): from 23 s (4×4×4 k-mesh) to 66 s (8×8×8 k-mesh) on 4 vCPUs (Intel Xeon), summing to 6.1 min.", "Our DFT code, r²SCAN single point, 8 runs (spin-polarised): from 33 s (20 atoms, 108 k-points, light settings) to 8.5 min (40 atoms, 128 k-points) on 16 vCPUs (Intel Xeon), summing to 25 min.", "Our DFT code, r²SCAN relaxation, 9 runs (spin-polarised): from 35 s (10 atoms, 6×6×6 k-mesh, 8 steps) to 27 min (40 atoms, 72 k-points, 10 steps) on 16 vCPUs (Intel Xeon), summing to 70 min.", "Our DFT code, r²SCAN relaxation, unconverged (40 atoms, 72 k-points, spin-polarised, 30 steps): 76 min on 16 vCPUs (Intel Xeon).", "Our DFT code, r²SCAN single point with band energies (40 atoms, 128 k-points, bands at 112 k-points, spin-polarised): 11 min on 16 vCPUs (Intel Xeon).", "Our DFT code, r²SCAN single point with density of states (40 atoms, 36 k-points, 288-point k-mesh for the density of states, spin-polarised): 2.8 min on 16 vCPUs (AMD EPYC).", "Our DFT code, r²SCAN+SOC single point with density of states (40 atoms, 36 k-points, 288-point k-mesh for the density of states): 88 min on 16 vCPUs (Intel Xeon).", "Together these used 73 vCPU-hours."]}}